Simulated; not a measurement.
{"formula": "LaMo6S8", "space_group": "R-3", "property": "shifts of the vibrations at Γ with pressure", "method": {"name": "harmonic modes at Γ, from force constants by perturbation theory in r²SCAN, in cells with 2% less and more volume, with the shape and atoms relaxed", "program": "The DFT code, with our own scripts for the modes and their slopes", "known_error": "In our only test on a metal, Sb, the slope was nearly twice the measured one, while in 14 insulators without moments, half of 62 measured slopes, all under 10 cm⁻¹ per GPa, were met within 0.4."}, "notes": ["A Grüneisen parameter is −d ln ν/d ln V, and a slope is that times the frequency over the bulk modulus, both at zero pressure and 0 K.", "In our tests, two codes' Grüneisen parameters differed by up to 0.15 for lines above 170 cm⁻¹, and mostly by up to 0.4 for those from 90 to 150, and none under 90 was compared. For a line near 90 cm⁻¹ that pressure softens fast, they were −5.9 and −4.4.", "In our tests on 20 non-magnetic metals in r²SCAN, 1.5 times the k-points along each axis changed the highest line's Grüneisen parameter by 3% or less in 18, and by 10 and 14% in the other two.", "The k-points can move a metal's low modes far: in our tests a denser mesh raised one by half in one metal, and made a large imaginary one real in another."], "caution": "Some of these results are doubtful; see the notes after them.", "structure": {"cell": {"a": 9.2, "c": 11.549}, "sites": [["La", "3a", 0, 0, 0], ["Mo", "18f", 0.0152, 0.1734, 0.4045], ["S", "6c", 0, 0, 0.2446], ["S", "18f", 0.0039, 0.3761, 0.2508]], "relaxed_in": "r²SCAN", "starting_structure": "a calculated one from the Materials Project"}, "values": {"highest_mode_slope_cm-1_per_GPa": 4.4, "highest_mode_gruneisen_parameter": 0.85, "least_gruneisen_parameter_of_modes_from_50_cm-1": 0.32, "modes": [{"frequency_cm-1": 62, "symmetry": "Eu", "allowed_in": "infrared", "gruneisen_parameter": 7.1, "slope_cm-1_per_GPa": 5.2, "kinetic_energy_and_motion": "La 85%"}, {"frequency_cm-1": 118, "symmetry": "Eg", "allowed_in": "Raman", "gruneisen_parameter": 1.1, "slope_cm-1_per_GPa": 1.6, "kinetic_energy_and_motion": "Mo 53%, S 47%"}, {"frequency_cm-1": 133, "symmetry": "Au", "allowed_in": "infrared", "gruneisen_parameter": 1.6, "slope_cm-1_per_GPa": 2.5, "kinetic_energy_and_motion": "La 83%"}, {"frequency_cm-1": 137, "symmetry": "Ag", "allowed_in": "Raman", "gruneisen_parameter": 1.6, "slope_cm-1_per_GPa": 2.6, "kinetic_energy_and_motion": "Mo 65%, S 35%"}, {"frequency_cm-1": 154, "symmetry": "Eg", "allowed_in": "Raman", "gruneisen_parameter": 3.3, "slope_cm-1_per_GPa": 6.0, "kinetic_energy_and_motion": "Mo 78%, S 22%"}, {"frequency_cm-1": 192, "symmetry": "Eu", "allowed_in": "infrared", "gruneisen_parameter": 0.53, "slope_cm-1_per_GPa": 1.2, "kinetic_energy_and_motion": "Mo 50%, S 50%"}, {"frequency_cm-1": 201, "symmetry": "Au", "allowed_in": "infrared", "gruneisen_parameter": 0.59, "slope_cm-1_per_GPa": 1.4, "kinetic_energy_and_motion": "Mo 62%, S 38%"}, {"frequency_cm-1": 214, "symmetry": "Ag", "allowed_in": "Raman", "gruneisen_parameter": 0.34, "slope_cm-1_per_GPa": 0.9, "kinetic_energy_and_motion": "S 51%, Mo 49%"}, {"frequency_cm-1": 230, "symmetry": "Eg", "allowed_in": "Raman", "gruneisen_parameter": 0.32, "slope_cm-1_per_GPa": 0.9, "kinetic_energy_and_motion": "Mo 52%, S 48%"}, {"frequency_cm-1": 233, "symmetry": "Eu", "allowed_in": "infrared", "gruneisen_parameter": 0.54, "slope_cm-1_per_GPa": 1.5, "kinetic_energy_and_motion": "S 68%, Mo 32%"}, {"frequency_cm-1": 257, "symmetry": "Au", "allowed_in": "infrared", "gruneisen_parameter": 1.35, "slope_cm-1_per_GPa": 4.1, "kinetic_energy_and_motion": "S 79%, Mo 21%; stretches Mo–S"}, {"frequency_cm-1": 258, "symmetry": "Eu", "allowed_in": "infrared", "gruneisen_parameter": 1.31, "slope_cm-1_per_GPa": 4.0, "kinetic_energy_and_motion": "S 61%, Mo 39%"}, {"frequency_cm-1": 262, "symmetry": "Ag", "allowed_in": "Raman", "gruneisen_parameter": 0.81, "slope_cm-1_per_GPa": 2.5, "kinetic_energy_and_motion": "S 79%, Mo 21%"}, {"frequency_cm-1": 267, "symmetry": "Eg", "allowed_in": "Raman", "gruneisen_parameter": 1.38, "slope_cm-1_per_GPa": 4.4, "kinetic_energy_and_motion": "S 90%"}, {"frequency_cm-1": 267, "symmetry": "Au", "allowed_in": "infrared", "gruneisen_parameter": 0.91, "slope_cm-1_per_GPa": 2.9, "kinetic_energy_and_motion": "Mo 63%, S 37%"}, {"frequency_cm-1": 274, "symmetry": "Ag", "allowed_in": "Raman", "gruneisen_parameter": 0.33, "slope_cm-1_per_GPa": 1.1, "kinetic_energy_and_motion": "Mo 83%, S 17%"}, {"frequency_cm-1": 278, "symmetry": "Eg", "allowed_in": "Raman", "gruneisen_parameter": 1.22, "slope_cm-1_per_GPa": 4.0, "kinetic_energy_and_motion": "S 58%, Mo 42%; stretches Mo–S"}, {"frequency_cm-1": 281, "symmetry": "Eu", "allowed_in": "infrared", "gruneisen_parameter": 1.09, "slope_cm-1_per_GPa": 3.6, "kinetic_energy_and_motion": "S 60%, Mo 40%"}, {"frequency_cm-1": 286, "symmetry": "Au", "allowed_in": "infrared", "gruneisen_parameter": 0.98, "slope_cm-1_per_GPa": 3.3, "kinetic_energy_and_motion": "Mo 51%, S 48%"}, {"frequency_cm-1": 296, "symmetry": "Ag", "allowed_in": "Raman", "gruneisen_parameter": 0.87, "slope_cm-1_per_GPa": 3.1, "kinetic_energy_and_motion": "Mo 52%, S 48%; stretches Mo–S"}, {"frequency_cm-1": 302, "symmetry": "Eg", "allowed_in": "Raman", "gruneisen_parameter": 0.87, "slope_cm-1_per_GPa": 3.1, "kinetic_energy_and_motion": "S 68%, Mo 32%"}, {"frequency_cm-1": 309, "symmetry": "Eu", "allowed_in": "infrared", "gruneisen_parameter": 0.78, "slope_cm-1_per_GPa": 2.9, "kinetic_energy_and_motion": "S 51%, Mo 49%; stretches Mo–S"}, {"frequency_cm-1": 339, "symmetry": "Au", "allowed_in": "infrared", "gruneisen_parameter": 1.12, "slope_cm-1_per_GPa": 4.5, "kinetic_energy_and_motion": "S 85%; stretches Mo–S"}, {"frequency_cm-1": 355, "symmetry": "Eg", "allowed_in": "Raman", "gruneisen_parameter": 1.06, "slope_cm-1_per_GPa": 4.5, "kinetic_energy_and_motion": "S 67%, Mo 33%; stretches Mo–S"}, {"frequency_cm-1": 359, "symmetry": "Eu", "allowed_in": "infrared", "gruneisen_parameter": 1.07, "slope_cm-1_per_GPa": 4.6, "kinetic_energy_and_motion": "S 80%, Mo 20%; stretches Mo–S"}, {"frequency_cm-1": 364, "symmetry": "Ag", "allowed_in": "Raman", "gruneisen_parameter": 1.22, "slope_cm-1_per_GPa": 5.3, "kinetic_energy_and_motion": "S 83%, Mo 17%; stretches Mo–S"}, {"frequency_cm-1": 424, "symmetry": "Au", "allowed_in": "infrared", "gruneisen_parameter": 0.96, "slope_cm-1_per_GPa": 4.9, "kinetic_energy_and_motion": "S 83%, Mo 16%; stretches Mo–S"}, {"frequency_cm-1": 437, "symmetry": "Ag", "allowed_in": "Raman", "gruneisen_parameter": 0.85, "slope_cm-1_per_GPa": 4.4, "kinetic_energy_and_motion": "S 87%; stretches Mo–S"}], "bulk_modulus_GPa": 84, "percent_change_of_axes_for_1_percent_of_volume": {"a": 0.43, "c": 0.14}}, "ground_state": {"method": "r²SCAN", "program": "dft", "energy_above_hull_meV_per_atom": 0, "magnetic_order": "none"}, "notes_on_the_results": {"notes": ["If it's really a metal, free electrons largely hide the infrared lines.", "A separate calculation of its harmonic spectrum, by frozen waves, found no imaginary mode at its own wavevectors.", "The remaining notes are on the crystal's structure and ground state.", "The ground state's Fermi level lies about 0.2 eV below a gap of about 1.1 eV, with 1 hole between them for every 15 atoms."]}, "run_times": {"this_property": ["r²SCAN relaxation in a fixed cell, 5 runs (15 atoms, 432 k-points): from 26 s (3 steps) to 45 s (5 steps) on 16 vCPUs (Intel Xeon), summing to 2.9 min.", "r²SCAN DFPT Γ-point phonons with their ground state, 3 runs (15 atoms, 432 k-points): 52 to 83 min each on 16 vCPUs (Intel Xeon), summing to 3.3 h.", "Together these used 54 vCPU-hours."]}}